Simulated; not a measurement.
{"formula": "La3MgAg4", "space_group": "P4/mmm", "property": "electric field gradients and quadrupole couplings", "method": {"name": "r²SCAN", "program": "dft", "known_error": "In our tests on 74 crystals, none a known magnet or with a U, 83 quadrupole couplings lay typically 10% from the measured ones, but small ones can be far off, and in four salts with nearly degenerate d orbitals Fe's Mössbauer splittings were mostly 1.6 to 3 times too large."}, "notes": ["The gradients are for atoms at rest. Vzz is the tensor's principal value of largest size. A coupling is the size of eQVzz/h, for the isotope's tabulated quadrupole moment Q (Stone, IAEA, INDC(NDS)-0833, 2021). A site's number counts its element's sites in the structure's order.", "The gradients are those of the magnetic state, whose order, uneven filling of the orbitals or slight distortion can give a site a gradient or an asymmetry that the structure's symmetry forbids. Where it makes a site's atoms differ, the largest is given. An NQR line leaves out the hyperfine field of that order, which would split it."], "caution": "Some of these results are doubtful; see the notes after them.", "values": {"sites": {"La1": {"Vzz_1e21_V_per_m2": -6.17, "asymmetry": 0.0, "Vzz_axis": "along c", "isotope": "139La", "quadrupole_coupling_size_MHz": 30.7, "highest_NQR_line_MHz": 6.58}, "La2": {"Vzz_1e21_V_per_m2": -8.02, "asymmetry": 0.0, "Vzz_axis": "along c (towards a neighbouring Mg)", "isotope": "139La", "quadrupole_coupling_size_MHz": 40.0, "highest_NQR_line_MHz": 8.56}, "Mg": {"Vzz_1e21_V_per_m2": 0.2, "asymmetry": 0.0, "isotope": "25Mg", "quadrupole_coupling_size_MHz": 0.971, "highest_NQR_line_MHz": 0.291}, "Ag1": {"Vzz_1e21_V_per_m2": null}, "Ag2": {"Vzz_1e21_V_per_m2": -2.03, "asymmetry": 0.0}}}, "structure": {"cell": {"a": 3.643, "c": 15.261}, "sites": [["La", "1a", 0, 0, 0], ["La", "2g", 0, 0, 0.2665], ["Mg", "1b", 0, 0, 0.5], ["Ag", "2h", 0.5, 0.5, 0.1326], ["Ag", "2h", 0.5, 0.5, 0.4037]], "relaxed_in": "r²SCAN", "starting_structure": "a calculated one from the Alexandria database"}, "ground_state": {"method": "r²SCAN", "program": "dft", "energy_above_hull_meV_per_atom": 69, "magnetic_order": "ferromagnetic", "kind_of_order_is_decided_in_this_method": false}, "notes_on_the_results": {"notes": ["In 10²¹ V/m², Vzz comes out as +0.31 (asymmetry 0.00) at Ag1. That isn't given as a value, since it changes much with the k-points.", "At Mg and Ag2, a coarser mesh of k-points may change the gradient by up to a quarter, or by 0.04 × 10²¹ V/m² where it is small.", "The remaining notes are on the crystal's structure and ground state.", "The magnetic order is undecided, since the lowest states are too close to rank with confidence. DFT often gives a metal weak moments that the real one lacks, so this one's may not be real."]}, "run_times": {"this_property": ["r²SCAN single point with electric field gradients, 2 runs (8 atoms, spin-polarised): 35 s (1,936 k-points) and 67 s (972 k-points) on 16 vCPUs."]}}